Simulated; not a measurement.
{"formula": "Zr6Pd2O", "space_group": "P2_1/c", "property": "orbital make-up of the electronic states", "method": {"name": "r²SCAN, with Löwdin's projections of the states", "program": "our DFT code", "known_error": "In our tests on 61 crystals, our DFT code and VASP agreed within 0.05 eV on a centre and 1 point on a share nine times in ten, but another choice of orbitals often changes a share by 10 to 60% of itself, and typically moves a centre by 0.1 eV, or by 0.3 for an early metal's d and 0.7 for a metal's p."}, "notes": ["Our DFT code projects the states on free atoms' orbitals, made orthogonal by Löwdin's method, and our own script averages over energy, so counts and shares are approximate.", "A shell's centre is the mean energy of the middle 80% of its filled states, over all its element's atoms, and its marks are the means around their 10% and 90% points. Its count includes its share of the bonds, so a formally empty shell has one too.", "What a shell has below the lowest energy that is counted, as in the 2s bands of N, O and F, is left out, so its count can be short.", "Energies are from the Fermi level, and states are counted down to −12 eV. A shell may have gaps between its marks, so its centre is a mean and needn't be a level. Weight in a distant band can pull a mark far out, and the centre too.", "Densities of states are of both spins, and are converged to about 5%, except beside narrow peaks and in dips. Those at the Fermi level are averaged over about 0.1 eV, so beside a steep edge they take in its tail.", "The rest of the states lies in shells that aren't named, such as most elements' outer s, or in no orbital, as between the atoms. Most metals' empty p shells aren't projected on, so their neighbours' counts and shares take in part of that weight."], "values": {"filled_shells": {"Zr 4d": {"electrons_per_atom": 2.9, "centre_eV": -1.74, "lower_mark_eV": -5.0, "upper_mark_eV": -0.3}, "Pd 4d": {"electrons_per_atom": 9.1, "centre_eV": -4.22, "lower_mark_eV": -4.7, "upper_mark_eV": -3.2}, "O 2p": {"electrons_per_atom": 4.9, "centre_eV": -6.78, "lower_mark_eV": -6.9, "upper_mark_eV": -5.0}}, "states_at_the_fermi_level_per_eV_per_atom": 0.68, "mean_states_per_eV_per_atom_in_ranges_from_the_fermi_level": {"−1.5 to 0 eV": 0.89, "−0.3 to 0 eV": 0.87, "0 to 0.3 eV": 0.59, "0 to 1.5 eV": 0.87}, "shares_at_the_fermi_level_percent": {"Zr 4d": 76, "Pd 4d": 5, "O 2p": 1, "the rest": 18}, "states_at_the_fermi_level_per_eV_per_atom_of_its_element": {"Zr 4d": 0.78, "Pd 4d": 0.16, "O 2p": 0.044}}, "structure": {"cell": {"a": 5.816, "b": 6.33, "c": 10.881, "beta": 119.75}, "sites": [["Zr", "4e", 0.091, 0.0249, 0.2421], ["Zr", "4e", 0.2047, 0.6848, 0.0473], ["Zr", "4e", 0.3798, 0.1911, 0.0458], ["Pd", "4e", 0.3552, 0.1088, 0.7546], ["O", "2a", 0, 0, 0]], "relaxed_in": "r²SCAN", "starting_structure": "a calculated one from the Alexandria database"}, "ground_state": {"method": "r²SCAN", "program": "our DFT code", "energy_above_hull_meV_per_atom": 76, "magnetic_order": "none"}, "notes_on_the_results": {"notes": ["Within 1.5 eV of the Fermi level the density of states, per eV and atom and averaged over about 0.1 eV, is highest (1.05) at +1.15 eV. Within 1.5 eV of the Fermi level it is lowest (0.57) at +0.20 eV."]}, "run_times": {"this_property": ["Our DFT code, r²SCAN single point with density of states (18 atoms, 144 k-points, 924-point k-mesh for the density of states): 61 s on 16 vCPUs (AMD EPYC)."]}}